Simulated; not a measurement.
{"formula": "Zr2Zn15Al2", "space_group": "R-3m", "property": "electric field gradients and quadrupole couplings", "method": {"name": "r²SCAN", "program": "dft", "known_error": "In our tests on 74 crystals, 83 quadrupole couplings of various elements lay typically 10% from the measured ones, and within 25% four times in five, though small ones can be far off."}, "notes": ["The gradients are for atoms at rest. Vzz is the tensor's principal value of largest size. A coupling is the size of eQVzz/h, for the isotope's tabulated quadrupole moment Q (Stone, IAEA, INDC(NDS)-0833, 2021). A site's number counts its element's sites in the structure's order."], "caution": "Some of these results are doubtful; see the notes after them.", "values": {"sites": {"Zr": {"Vzz_1e21_V_per_m2": 1.91, "asymmetry": 0.0, "isotope": "91Zr", "quadrupole_coupling_size_MHz": 8.14, "highest_NQR_line_MHz": 2.44}, "Zn1": {"Vzz_1e21_V_per_m2": 1.26, "asymmetry": 0.48, "isotope": "67Zn", "quadrupole_coupling_size_MHz": 3.71, "highest_NQR_line_MHz": 1.07}, "Zn2": {"Vzz_1e21_V_per_m2": 3.28, "asymmetry": 0.64, "isotope": "67Zn", "quadrupole_coupling_size_MHz": 9.68, "highest_NQR_line_MHz": 2.72}, "Zn3": {"Vzz_1e21_V_per_m2": 1.25, "asymmetry": 0.18, "isotope": "67Zn", "quadrupole_coupling_size_MHz": 3.69, "highest_NQR_line_MHz": 1.1}, "Al": {"Vzz_1e21_V_per_m2": -1.88, "asymmetry": 0.0, "Vzz_axis": "along c (towards a neighbouring Al)", "isotope": "27Al", "quadrupole_coupling_size_MHz": 6.66, "highest_NQR_line_MHz": 2.0}}}, "structure": {"cell": {"a": 8.763, "c": 12.77}, "sites": [["Zr", "6c", 0, 0, 0.338], ["Zn", "9d", 0.5, 0, 0.5], ["Zn", "18f", 0.3065, 0, 0], ["Zn", "18h", 0.1603, 0.8397, 0.486], ["Al", "6c", 0, 0, 0.103]], "relaxed_in": "r²SCAN", "starting_structure": "a calculated one from the Alexandria database"}, "ground_state": {"method": "r²SCAN", "program": "dft", "energy_above_hull_meV_per_atom": 43, "magnetic_order": "none"}, "notes_on_the_results": {"notes": ["By Löwdin's projections, Al's p orbital along the axis of Vzz holds 1.05 electrons, and the two across it 1.14 each on average. These counts move charge from anions to cations, so they compare only between sites with like neighbours, and to about 0.03 electron. In our tests an imbalance of under 0.2 electron followed the gradient poorly.", "At Zr, Zn1, Zn2 and Zn3, a coarser mesh of k-points may change the gradient by up to a quarter, or by 0.04 × 10²¹ V/m² where it is small."]}, "run_times": {"this_property": ["r²SCAN single point with electric field gradients, 2 runs (19 atoms): 16 s (400 k-points) and 27 s (864 k-points) on 16 vCPUs (Intel Xeon).", "r²SCAN single point (19 atoms, 400 k-points): 31 s on 16 vCPUs (Intel Xeon).", "Together these used 20 vCPU-minutes."]}}